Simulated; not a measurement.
{"formula": "GaN", "space_group": "F-43m", "property": "point defect", "of": {"defect": "interstitial H"}, "method": {"name": "r²SCAN supercell at one k-point, searched from several starting structures in PBEsol, corrected for its size, and set against HSE06's band edges", "program": "VASP 6.6.1, with our DFT code for the band edges and the permittivity, and pydefect 0.10.1 for the correction", "known_error": "Hydrogen's levels were 0.07 eV from measured ones on average in eight semiconductors, though in wide gaps it came out deep where a shallow state is also seen; formation energies were 0.5 eV off for Schottky and Frenkel pairs, nearly all in halides, and a like calculation of neutral oxygen vacancies was 0.8 eV off."}, "notes": ["Charges from +1 to −1 were calculated, in a supercell of 54 atoms whose images lie 9.5 Å apart. There, at one mean-value k-point, away from Γ, VASP relaxed twelve defect structures with PBEsol, and then, with r²SCAN, the best at each charge that the defect held. A relaxation stops, often at its first step in the second functional, once it is predicted to gain under 4 meV more in the first or 8 meV in the second, and that gain is counted. One that runs out of steps may have up to 50 meV left. The size correction (after Kumagai and Oba) uses a static permittivity of 9.9.", "H₂ is taken as no richer than at 1000 K and 1 bar, and all else is at 0 K.", "The remaining notes are on the crystal's structure and ground state.", "The gap in r²SCAN is typically 20 to 30% too narrow, by our tests."], "caution": "Some of these results are doubtful; see the notes after them.", "values": {"host_band_gap_eV": 3.0, "stable_charges": [1, -1], "transition_levels": [{"charges": "+1/-1", "above_valence_band_eV": 2.65, "below_conduction_band_eV": 0.35}], "formation_energy_with_fermi_level_at_valence_band_top_eV": {"+1": 0.29, "-1": 5.59}, "formation_energy_with_fermi_level_in_mid_gap_eV": 1.79, "growth_for_these_energies": {"favours_the_defect": "most", "chemical_potentials_from_elements_at_0_K_eV": {"H": -0.71}, "in_equilibrium_with": ["H₂ gas at 1000 K and 1 bar"]}}, "structure": {"cell": {"a": 4.498}, "sites": [["Ga", "4a", 0, 0, 0], ["N", "4c", 0.25, 0.25, 0.25]], "relaxed_in": "r²SCAN", "starting_structure": "a calculated one from the Open Quantum Materials Database"}, "ground_state": {"method": "r²SCAN", "program": "our DFT code", "energy_above_hull_meV_per_atom": 7, "magnetic_order": "none"}, "repeats": [{"of": "the study of a defect", "report": ["With r²SCAN, our DFT code recomputed the charge states that are stable or nearly so, on VASP's structures, with its own PAW files and elemental energies. The conditions of growth, the permittivity and HSE06's shift of the band edges weren't recomputed. Our DFT code's orbitals weren't examined, so VASP's runs decide which states count, and which of them move with a band edge. VASP's values are in brackets. Counting from the valence-band top, it has (+1/−1) at 2.67 eV (2.65 eV). The defect's formation energy in mid-gap is 1.76 eV (1.79 eV), and its cost as H⁺ at the valence-band top is 0.26 eV (0.29 eV)."], "run_times": {"this_calculation": ["Our DFT code, r²SCAN single point, 4 runs (1 k-point): from 11 s (55 atoms, charged cell) to 20 s (55 atoms, spin-polarised) on 4 vCPUs (AMD EPYC), summing to 57 s.", "pydefect, finite-size charge corrections, 2 runs: 2 to 3 s each on 4 vCPUs (Intel Xeon).", "Our DFT code, r²SCAN single point with band energies (2 atoms, 9×9×9 k-mesh, bands at 26 k-points): 4 s on 4 vCPUs (AMD EPYC).", "Together these used 4.4 vCPU-minutes."]}}], "notes_on_the_results": {"notes": ["Aligned by the mean electrostatic potential, HSE06's valence-band top lies 0.56 eV below r²SCAN's, and its conduction-band bottom 0.29 eV above r²SCAN's, whose gap is 2.15 eV with the supercell's settings. Unless it is said below, a deep level stays put while those edges move, so its depth changes by that edge's shift.", "The level (+1/−1) takes more than one electron at once (negative U), and there the charge 0 lies 0.33 eV higher by a hydrogen-like estimate.", "At a charge of +1, it has 1 N at 1.04 Å. At a charge of −1, it has 4 Ga at 1.86 Å.", "Only the nearest neighbours are listed, so longer bonds may be left out. HSE06 often makes so wide a gap too narrow, by a few tenths of an eV or, in the widest, by over 2 eV, so levels may lie further from one edge or both than is given, and one just inside the true gap may be missed. The edges' error also passes into the formation energies of charged states, and of those with a shallow or localised carrier.", "The remaining notes are on the crystal's structure and ground state.", "The crystal lies 7 meV per atom above another structure of this formula, one from the Materials Project in space group P6_3mc."]}, "run_times": {"this_property": ["Our DFT code, r²SCAN single point (2 atoms, 7×7×7 k-mesh): 3 s on 4 vCPUs (Intel Xeon 6975P-C).", "Our DFT code, HSE06 single point (2 atoms, 7×7×7 k-mesh): 2 s on 16 vCPUs (AMD EPYC).", "Our DFT code, r²SCAN single point with band energies (2 atoms, 9×9×9 k-mesh, bands at 4 k-points): 5 s on 4 vCPUs (AMD EPYC).", "Our DFT code, r²SCAN DFPT Γ-point phonons, permittivity and Born charges with their ground state (2 atoms, 9×9×9 k-mesh, 9×9×9 k-mesh for the density and further k-points of its own for the field's response): 14 s on 4 vCPUs (Intel Xeon Platinum 8124M).", "pydefect, finite-size charge corrections, 12 runs: 2 to 3 s each on 4 vCPUs, summing to 27 s.", "Its runs, timed or not, include those on the perfect crystal, and any on an element, but not those behind its hull of competing phases."]}}